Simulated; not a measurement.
{"material": "amorphous B₀.₆Be₀.₄O₁.₃ on 4H-SiC", "family": "amorphous insulators on GaN and silicon carbide", "design": {"channel": "4H-SiC", "host": "B", "guest": "Be", "share": 0.4, "nitrogen": 0}, "what": "one periodic stack of amorphous B₀.₆Be₀.₄O₁.₃ and 4H-SiC(0001), with two interfaces", "formula": "Be23B34C120H24O86Si120", "method": "Quenched from the melt with the learned potential PET-MAD, and partly relaxed in r²SCAN with the channel's inner planes held. The barriers use this stack's line-up, HSE06 edges for the channel, and dielectric-dependent PBE0 edges for the vibrating glass. The channel is two mirrored halves, whose backs are capped with hydrogen and face each other across a gap.", "check_against_measurements": {"summary": "Barriers for holes were compared with 18 photoemission values from three groups, mostly of simple oxides on GaN. A change of insulator within one group's values was 0.63 eV off, against 1.03 eV for predicting no change, but among the metal oxides alone it was hardly better than predicting no change. Barriers for electrons failed the same check (1.6 eV off, no better than no change), and oxynitrides, the interface's own dipole and the other properties are unchecked.", "properties": {"barrier for holes": {"bar": "missed, with an error in a change of 0.63 eV, where 0.5 was allowed and predicting no change gives 1.03", "least_change_taken_as_resolved": "0.65 eV"}}, "failed": {"barrier for electrons": "an error in a change of 1.63 eV, against a bar of 0.50 and 1.60 for predicting no change"}}, "known_limit": "Against 12 measured cases on GaN and SiC, ten of this method's conduction edges were within about 0.8 eV, as often high as low. MgO's was about 3 eV too low, and that of an oxide of Al and Ti 1.5 eV too high. So a change in the barrier for electrons between insulators was no better than predicting none.", "caveats": ["By our own rule, a cell is partly crystallised if its cations' strongest Bragg peak is over half a perfect crystal's. Glassy ones have 0.15 to 0.4 of it, and some lie between.", "The hybrid's gaps of these glasses can miss those of real films by about 2 eV either way. Silica's is 9.9 eV against a measured 8.9 (Afanas'ev and Stesmans, 2000), and MgO's barriers on GaN are 2.3 eV for holes and 0.1 for electrons, against a measured 1.2 and 2.8 (Supardan and colleagues, 2019)."], "quench_ps": 14.4, "partly_crystallised": false, "strongest_bragg_peak_of_the_cations": 0.185, "barriers_ev": {"electrons": 2.738, "holes": 3.313}, "r2scan_gap_at_one_k_point_ev": 2.883, "largest_force_left_ev_angstrom": 1.145, "structure_from_learned_potential": {"lattice_angstrom": [[9.228, 5.328, 0.0], [-9.228, 5.328, 0.0], [0.0, 0.0, 47.103]], "sites_fractional": [["Si", 0.9881, 0.4997, 0.5834], ["Si", 0.1709, 0.8474, 0.5834], ["Si", 0.9991, 0.0028, 0.5795], ["Si", 0.1709, 0.3401, 0.5812], ["Si", 0.3306, 0.6618, 0.5821], ["Si", 0.3368, 0.1688, 0.5792], ["Si", 0.5002, 0.5012, 0.5804], ["Si", 0.6633, 0.8313, 0.5804], ["Si", 0.5008, 0.999, 0.5818], ["Si", 0.6673, 0.3416, 0.5816], ["Si", 0.8341, 0.667, 0.5799], ["Si", 0.8384, 0.1624, 0.584], ["C", 0.1637, 0.6701, 0.5719], ["C", 0.337, 0.0018, 0.5674], ["C", 0.1681, 0.1706, 0.5681], ["C", 0.3341, 0.5019, 0.5669], ["C", 0.4959, 0.8306, 0.5684], ["C", 0.5009, 0.3346, 0.5672], ["C", 0.6672, 0.6681, 0.5676], ["C", 0.8305, 0.9987, 0.5674], ["C", 0.671, 0.1698, 0.5713], ["C", 0.8309, 0.5004, 0.5662], ["C", 0.0022, 0.837, 0.5683], ["C", 0.9992, 0.3349, 0.5703], ["Si", 0.1657, 0.6675, 0.5296], ["Si", 0.3339, 0.9996, 0.5279], ["Si", 0.167, 0.1679, 0.528], ["Si", 0.3334, 0.5004, 0.5277], ["Si", 0.4987, 0.8324, 0.5283], ["Si", 0.5005, 0.3336, 0.5278], ["Si", 0.6667, 0.6669, 0.528], ["Si", 0.8325, 0.9999, 0.5279], ["Si", 0.668, 0.1676, 0.5294], ["Si", 0.8328, 0.4996, 0.5275], ["Si", 0.0007, 0.8337, 0.5282], ["Si", 0.9992, 0.3335, 0.5292], ["C", 0.1667, 0.5, 0.5151], ["C", 0.3333, 0.8333, 0.5151], ["C", 0.1667, 1.0, 0.5151], ["C", 0.3333, 0.3333, 0.5151], ["C", 0.5, 0.6667, 0.5151], ["C", 0.5, 0.1667, 0.5151], ["C", 0.6667, 0.5, 0.5151], ["C", 0.8333, 0.8333, 0.5151], ["C", 0.6667, 1.0, 0.5151], ["C", 0.8333, 0.3333, 0.5151], ["C", 0.0, 0.6667, 0.5151], ["C", 0.0, 0.1667, 0.5151], ["Si", 0.1667, 0.5, 0.4749], ["Si", 0.3333, 0.8333, 0.4749], ["Si", 0.1667, 1.0, 0.4749], ["Si", 0.3333, 0.3333, 0.4749], ["Si", 0.5, 0.6667, 0.4749], ["Si", 0.5, 0.1667, 0.4749], ["Si", 0.6667, 0.5, 0.4749], ["Si", 0.8333, 0.8333, 0.4749], ["Si", 0.6667, 1.0, 0.4749], ["Si", 0.8333, 0.3333, 0.4749], ["Si", 0.0, 0.6667, 0.4749], ["Si", 0.0, 0.1667, 0.4749], ["C", 0.1667, 0.6667, 0.4615], ["C", 0.3333, 0.0, 0.4615], ["C", 0.1667, 0.1667, 0.4615], ["C", 0.3333, 0.5, 0.4615], ["C", 0.5, 0.8333, 0.4615], ["C", 0.5, 0.3333, 0.4615], ["C", 0.6667, 0.6667, 0.4615], ["C", 0.8333, 0.0, 0.4615], ["C", 0.6667, 0.1667, 0.4615], ["C", 0.8333, 0.5, 0.4615], ["C", 0.0, 0.8333, 0.4615], ["C", 0.0, 0.3333, 0.4615], ["Si", 0.1667, 0.6667, 0.4214], ["Si", 0.3333, 0.0, 0.4214], ["Si", 0.1667, 0.1667, 0.4214], ["Si", 0.3333, 0.5, 0.4214], ["Si", 0.5, 0.8333, 0.4214], ["Si", 0.5, 0.3333, 0.4214], ["Si", 0.6667, 0.6667, 0.4214], ["Si", 0.8333, 0.0, 0.4214], ["Si", 0.6667, 0.1667, 0.4214], ["Si", 0.8333, 0.5, 0.4214], ["Si", 0.0, 0.8333, 0.4214], ["Si", 0.0, 0.3333, 0.4214], ["C", 1.0, 0.5, 0.4082], ["C", 0.1667, 0.8333, 0.4082], ["C", 0.0, 0.0, 0.4082], ["C", 0.1667, 0.3333, 0.4082], ["C", 0.3333, 0.6667, 0.4082], ["C", 0.3333, 0.1667, 0.4082], ["C", 0.5, 0.5, 0.4082], ["C", 0.6667, 0.8333, 0.4082], ["C", 0.5, 1.0, 0.4082], ["C", 0.6667, 0.3333, 0.4082], ["C", 0.8333, 0.6667, 0.4082], ["C", 0.8333, 0.1667, 0.4082], ["Si", 1.0, 0.5, 0.368], ["Si", 0.1667, 0.8333, 0.368], ["Si", 0.0, 0.0, 0.368], ["Si", 0.1667, 0.3333, 0.368], ["Si", 0.3333, 0.6667, 0.368], ["Si", 0.3333, 0.1667, 0.368], ["Si", 0.5, 0.5, 0.368], ["Si", 0.6667, 0.8333, 0.368], ["Si", 0.5, 1.0, 0.368], ["Si", 0.6667, 0.3333, 0.368], ["Si", 0.8333, 0.6667, 0.368], ["Si", 0.8333, 0.1667, 0.368], ["C", 0.1667, 0.6667, 0.3546], ["C", 0.3333, 0.0, 0.3546], ["C", 0.1667, 0.1667, 0.3546], ["C", 0.3333, 0.5, 0.3546], ["C", 0.5, 0.8333, 0.3546], ["C", 0.5, 0.3333, 0.3546], ["C", 0.6667, 0.6667, 0.3546], ["C", 0.8333, 0.0, 0.3546], ["C", 0.6667, 0.1667, 0.3546], ["C", 0.8333, 0.5, 0.3546], ["C", 0.0, 0.8333, 0.3546], ["C", 0.0, 0.3333, 0.3546], ["H", 0.1667, 0.6667, 0.3319], ["H", 0.3333, 0.0, 0.3319], ["H", 0.1667, 0.1667, 0.3319], ["H", 0.3333, 0.5, 0.3319], ["H", 0.5, 0.8333, 0.3319], ["H", 0.5, 0.3333, 0.3319], ["H", 0.6667, 0.6667, 0.3319], ["H", 0.8333, 0.0, 0.3319], ["H", 0.6667, 0.1667, 0.3319], ["H", 0.8333, 0.5, 0.3319], ["H", 0.0, 0.8333, 0.3319], ["H", 0.0, 0.3333, 0.3319], ["Si", 0.0047, 0.5067, 0.9988], ["Si", 0.1661, 0.8283, 0.0003], ["Si", 0.0012, 0.9955, 0.0005], ["Si", 0.1707, 0.3367, 0.9983], ["Si", 0.3353, 0.6671, 0.0002], ["Si", 0.3392, 0.171, 0.9991], ["Si", 0.4998, 0.5051, 0.0006], ["Si", 0.6713, 0.8397, 0.0015], ["Si", 0.4993, 0.9985, 0.9999], ["Si", 0.6634, 0.3332, 0.0], ["Si", 0.8364, 0.673, 0.9999], ["Si", 0.8348, 0.1636, 0.0001], ["C", 0.1693, 0.6666, 0.0143], ["C", 0.3331, 0.0004, 0.0123], ["C", 0.1684, 0.1666, 0.0115], ["C", 0.3342, 0.5009, 0.0146], ["C", 0.5017, 0.8352, 0.0136], ["C", 0.5008, 0.3373, 0.0139], ["C", 0.6685, 0.67, 0.0131], ["C", 0.8384, 0.002, 0.0148], ["C", 0.6672, 0.1669, 0.0126], ["C", 0.8333, 0.5016, 0.0116], ["C", 0.0028, 0.8324, 0.0144], ["C", 0.0003, 0.3349, 0.0113], ["Si", 0.167, 0.6663, 0.0537], ["Si", 0.333, 0.0, 0.053], ["Si", 0.1672, 0.167, 0.0526], ["Si", 0.3332, 0.4999, 0.0537], ["Si", 0.5, 0.8336, 0.0536], ["Si", 0.4997, 0.3341, 0.0536], ["Si", 0.6668, 0.6672, 0.0535], ["Si", 0.8345, 0.0005, 0.054], ["Si", 0.6666, 0.1666, 0.0532], ["Si", 0.8335, 0.5004, 0.0528], ["Si", 0.0005, 0.833, 0.0538], ["Si", 0.0004, 0.334, 0.0525], ["C", 0.1667, 0.5, 0.0667], ["C", 0.3333, 0.8333, 0.0667], ["C", 0.1667, 1.0, 0.0667], ["C", 0.3333, 0.3333, 0.0667], ["C", 0.5, 0.6667, 0.0667], ["C", 0.5, 0.1667, 0.0667], ["C", 0.6667, 0.5, 0.0667], ["C", 0.8333, 0.8333, 0.0667], ["C", 0.6667, 1.0, 0.0667], ["C", 0.8333, 0.3333, 0.0667], ["C", 0.0, 0.6667, 0.0667], ["C", 0.0, 0.1667, 0.0667], ["Si", 0.1667, 0.5, 0.1069], ["Si", 0.3333, 0.8333, 0.1069], ["Si", 0.1667, 1.0, 0.1069], ["Si", 0.3333, 0.3333, 0.1069], ["Si", 0.5, 0.6667, 0.1069], ["Si", 0.5, 0.1667, 0.1069], ["Si", 0.6667, 0.5, 0.1069], ["Si", 0.8333, 0.8333, 0.1069], ["Si", 0.6667, 1.0, 0.1069], ["Si", 0.8333, 0.3333, 0.1069], ["Si", 0.0, 0.6667, 0.1069], ["Si", 0.0, 0.1667, 0.1069], ["C", 0.1667, 0.6667, 0.1203], ["C", 0.3333, 0.0, 0.1203], ["C", 0.1667, 0.1667, 0.1203], ["C", 0.3333, 0.5, 0.1203], ["C", 0.5, 0.8333, 0.1203], ["C", 0.5, 0.3333, 0.1203], ["C", 0.6667, 0.6667, 0.1203], ["C", 0.8333, 0.0, 0.1203], ["C", 0.6667, 0.1667, 0.1203], ["C", 0.8333, 0.5, 0.1203], ["C", 0.0, 0.8333, 0.1203], ["C", 0.0, 0.3333, 0.1203], ["Si", 0.1667, 0.6667, 0.1604], ["Si", 0.3333, 0.0, 0.1604], ["Si", 0.1667, 0.1667, 0.1604], ["Si", 0.3333, 0.5, 0.1604], ["Si", 0.5, 0.8333, 0.1604], ["Si", 0.5, 0.3333, 0.1604], ["Si", 0.6667, 0.6667, 0.1604], ["Si", 0.8333, 0.0, 0.1604], ["Si", 0.6667, 0.1667, 0.1604], ["Si", 0.8333, 0.5, 0.1604], ["Si", 0.0, 0.8333, 0.1604], ["Si", 0.0, 0.3333, 0.1604], ["C", 1.0, 0.5, 0.1736], ["C", 0.1667, 0.8333, 0.1736], ["C", 0.0, 0.0, 0.1736], ["C", 0.1667, 0.3333, 0.1736], ["C", 0.3333, 0.6667, 0.1736], ["C", 0.3333, 0.1667, 0.1736], ["C", 0.5, 0.5, 0.1736], ["C", 0.6667, 0.8333, 0.1736], ["C", 0.5, 1.0, 0.1736], ["C", 0.6667, 0.3333, 0.1736], ["C", 0.8333, 0.6667, 0.1736], ["C", 0.8333, 0.1667, 0.1736], ["Si", 1.0, 0.5, 0.2138], ["Si", 0.1667, 0.8333, 0.2138], ["Si", 0.0, 0.0, 0.2138], ["Si", 0.1667, 0.3333, 0.2138], ["Si", 0.3333, 0.6667, 0.2138], ["Si", 0.3333, 0.1667, 0.2138], ["Si", 0.5, 0.5, 0.2138], ["Si", 0.6667, 0.8333, 0.2138], ["Si", 0.5, 1.0, 0.2138], ["Si", 0.6667, 0.3333, 0.2138], ["Si", 0.8333, 0.6667, 0.2138], ["Si", 0.8333, 0.1667, 0.2138], ["C", 0.1667, 0.6667, 0.2272], ["C", 0.3333, 0.0, 0.2272], ["C", 0.1667, 0.1667, 0.2272], ["C", 0.3333, 0.5, 0.2272], ["C", 0.5, 0.8333, 0.2272], ["C", 0.5, 0.3333, 0.2272], ["C", 0.6667, 0.6667, 0.2272], ["C", 0.8333, 0.0, 0.2272], ["C", 0.6667, 0.1667, 0.2272], ["C", 0.8333, 0.5, 0.2272], ["C", 0.0, 0.8333, 0.2272], ["C", 0.0, 0.3333, 0.2272], ["H", 0.1667, 0.6667, 0.2499], ["H", 0.3333, 0.0, 0.2499], ["H", 0.1667, 0.1667, 0.2499], ["H", 0.3333, 0.5, 0.2499], ["H", 0.5, 0.8333, 0.2499], ["H", 0.5, 0.3333, 0.2499], ["H", 0.6667, 0.6667, 0.2499], ["H", 0.8333, 0.0, 0.2499], ["H", 0.6667, 0.1667, 0.2499], ["H", 0.8333, 0.5, 0.2499], ["H", 0.0, 0.8333, 0.2499], ["H", 0.0, 0.3333, 0.2499], ["O", 0.4708, 0.372, 0.6614], ["B", 0.8209, 0.83, 0.662], ["Be", 0.5672, 0.5262, 0.9363], ["B", 0.2239, 0.8971, 0.7688], ["O", 0.5299, 0.0318, 0.7106], ["O", 0.8722, 0.6166, 0.877], ["O", 0.5037, 0.1596, 0.897], ["O", 0.5137, 0.3628, 0.9279], ["B", 0.1073, 0.1634, 0.7047], ["B", 0.4781, 0.0901, 0.6891], ["O", 0.9395, 0.4895, 0.6167], ["O", 0.7708, 0.8204, 0.8807], ["O", 0.6498, 0.9879, 0.9298], ["O", 0.4775, 0.5607, 0.703], ["Be", 0.3295, 0.5096, 0.9597], ["B", 0.9057, 0.0432, 0.6298], ["O", 0.9303, 0.4007, 0.8161], ["O", 0.6735, 0.7431, 0.6592], ["O", 0.3369, 0.6542, 0.966], ["Be", 0.7368, 0.1032, 0.7659], ["O", 0.8076, 0.525, 0.656], ["O", 0.6349, 0.3257, 0.9654], ["Be", 0.9087, 0.5165, 0.8293], ["O", 0.8141, 0.6597, 0.7425], ["Be", 0.5375, 0.3995, 0.632], ["O", 0.5715, 0.5097, 0.7974], ["B", 0.9952, 0.7112, 0.8623], ["O", 0.4624, 0.7029, 0.8144], ["O", 0.6877, 0.8677, 0.967], ["B", 0.746, 0.5127, 0.864], ["O", 0.5622, 0.0375, 0.8131], ["O", 0.5865, 0.8315, 0.8553], ["B", 0.1379, 0.7321, 0.6962], ["O", 0.7798, 0.1523, 0.6949], ["Be", 0.0659, 0.2394, 0.754], ["O", 0.3418, 0.1619, 0.6138], ["B", 0.1815, 0.9837, 0.8683], ["O", 0.8177, 0.1316, 0.9655], ["O", 0.8783, 0.8478, 0.9241], ["O", 0.4284, 0.7009, 0.737], ["O", 0.8714, 0.9769, 0.6559], ["Be", 0.4481, 0.0154, 0.7401], ["O", 0.0417, 0.3673, 0.766], ["O", 0.4869, 0.5166, 0.9655], ["Be", 0.6431, 0.28, 0.7565], ["O", 0.4122, 0.1607, 0.6975], ["B", 0.5191, 0.9652, 0.9383], ["Be", 0.962, 0.1083, 0.8011], ["O", 0.9645, 0.9601, 0.8094], ["O", 0.7043, 0.0207, 0.7389], ["O", 0.8421, 0.7021, 0.9653], ["B", 0.8634, 0.822, 0.814], ["O", 0.9395, 0.3992, 0.7234], ["O", 0.0464, 0.6465, 0.8422], ["O", 0.8553, 0.1313, 0.6186], ["O", 0.29, 0.9603, 0.7928], ["B", 0.8979, 0.6429, 0.671], ["Be", 0.9188, 0.7447, 0.7655], ["B", 0.6988, 0.8061, 0.857], ["O", 0.6715, 0.3828, 0.6163], ["O", 0.0825, 0.8743, 0.7648], ["O", 0.3267, 0.6297, 0.6169], ["O", 0.2299, 0.0702, 0.6564], ["B", 0.4966, 0.5331, 0.7784], ["Be", 0.4556, 0.4951, 0.6745], ["O", 0.0708, 0.1351, 0.7741], ["Be", 0.3549, 0.222, 0.6735], ["B", 0.1, 0.67, 0.9507], ["B", 0.4021, 0.0276, 0.8998], ["B", 0.7016, 0.0829, 0.8162], ["B", 0.6217, 0.8176, 0.6428], ["O", 0.3383, 0.7621, 0.8492], ["O", 0.2599, 0.9438, 0.8902], ["O", 0.1245, 0.6801, 0.9226], ["B", 0.1843, 0.3819, 0.6753], ["O", 0.6231, 0.4295, 0.8763], ["O", 0.4099, 0.9227, 0.9179], ["O", 0.494, 0.4928, 0.6143], ["O", 0.9975, 0.6264, 0.6875], ["O", 0.9954, 0.0127, 0.614], ["O", 0.1898, 0.6541, 0.7106], ["B", 0.9112, 0.2718, 0.8273], ["O", 0.2058, 0.271, 0.6847], ["O", 0.3727, 0.1916, 0.9644], ["O", 0.9106, 0.7793, 0.6707], ["O", 0.2313, 0.1086, 0.8581], ["O", 0.036, 0.2135, 0.7217], ["O", 0.7457, 0.7628, 0.832], ["B", 0.5183, 0.9788, 0.6444], ["B", 0.4809, 0.6181, 0.728], ["B", 0.5038, 0.2882, 0.9526], ["O", 0.2996, 0.4896, 0.6588], ["O", 0.5574, 0.5792, 0.7504], ["O", 0.2043, 0.5648, 0.8091], ["B", 0.2496, 0.0389, 0.6296], ["O", 0.9866, 0.9663, 0.9661], ["O", 0.3584, 0.5111, 0.7819], ["Be", 0.0748, 0.001, 0.7832], ["O", 0.197, 0.3618, 0.9647], ["Be", 0.5387, 0.3155, 0.8975], ["O", 0.8374, 0.6486, 0.6138], ["O", 0.1541, 0.802, 0.9658], ["B", 0.9242, 0.3567, 0.7508], ["O", 0.7615, 0.5047, 0.834], ["O", 0.7849, 0.1684, 0.8388], ["O", 0.1864, 0.9005, 0.6174], ["O", 0.4985, 0.9876, 0.616], ["O", 0.6355, 0.6504, 0.9169], ["O", 0.1882, 0.3667, 0.6161], ["O", 0.5196, 0.1254, 0.7635], ["O", 0.6569, 0.8315, 0.6147], ["O", 0.3012, 0.8698, 0.7471], ["Be", 0.7105, 0.5869, 0.8135], ["Be", 0.071, 0.4082, 0.7999], ["Be", 0.9356, 0.2646, 0.7033], ["O", 0.7886, 0.2776, 0.7624], ["B", 0.7273, 0.9985, 0.9541], ["O", 0.5507, 0.8784, 0.6553], ["B", 0.2785, 0.4966, 0.6293], ["O", 0.0256, 0.2572, 0.8184], ["O", 0.4913, 0.9891, 0.9652], ["O", 0.064, 0.3887, 0.6812], ["B", 0.7557, 0.7662, 0.9079], ["Be", 0.1989, 0.6679, 0.8343], ["O", 0.4983, 0.0707, 0.661], ["O", 0.0186, 0.5384, 0.9645], ["Be", 0.3126, 0.7375, 0.7325], ["O", 0.051, 0.8529, 0.8634], ["B", 0.3424, 0.5938, 0.8022], ["B", 0.6809, 0.545, 0.7452], ["Be", 0.1561, 0.9746, 0.6835], ["B", 0.8227, 0.5168, 0.6263], ["Be", 0.2395, 0.8183, 0.9114], ["B", 0.9009, 0.8369, 0.9519], ["O", 0.2063, 0.8678, 0.6897], ["O", 0.784, 0.0645, 0.7945], ["O", 0.8568, 0.713, 0.7968], ["O", 0.6381, 0.4064, 0.7448], ["B", 0.4603, 0.7696, 0.8399], ["Be", 0.4572, 0.0465, 0.7932], ["B", 0.6829, 0.0692, 0.7141], ["Be", 0.0474, 0.5063, 0.7011], ["O", 0.0949, 0.0357, 0.7053]]}, "structure_after_r2scan": {"lattice_angstrom": [[9.228, 5.328, 0.0], [-9.228, 5.328, 0.0], [0.0, 0.0, 47.103]], "sites_fractional": [["Si", 0.9873, 0.4971, 0.5834], ["Si", 0.1688, 0.8426, 0.5832], ["Si", 0.9985, 0.0003, 0.5796], ["Si", 0.1685, 0.3364, 0.5811], ["Si", 0.3281, 0.6579, 0.5828], ["Si", 0.3339, 0.1649, 0.5797], ["Si", 0.499, 0.4989, 0.5811], ["Si", 0.663, 0.8287, 0.5807], ["Si", 0.4994, 0.9961, 0.5821], ["Si", 0.6661, 0.3388, 0.5821], ["Si", 0.8332, 0.6648, 0.5804], ["Si", 0.8376, 0.1598, 0.5843], ["C", 0.1627, 0.667, 0.5719], ["C", 0.336, 0.9992, 0.5677], ["C", 0.1669, 0.1681, 0.5681], ["C", 0.333, 0.4993, 0.5673], ["C", 0.4949, 0.8278, 0.569], ["C", 0.4988, 0.3317, 0.5678], ["C", 0.6662, 0.6655, 0.568], ["C", 0.8297, 0.9963, 0.5676], ["C", 0.6697, 0.1672, 0.5718], ["C", 0.8299, 0.4984, 0.5665], ["C", 0.0007, 0.8343, 0.5684], ["C", 0.9978, 0.3325, 0.5703], ["Si", 0.1658, 0.6669, 0.5296], ["Si", 0.3338, 0.9993, 0.5281], ["Si", 0.1669, 0.1675, 0.5281], ["Si", 0.3335, 0.5001, 0.528], ["Si", 0.4983, 0.8315, 0.5286], ["Si", 0.5002, 0.3332, 0.5281], ["Si", 0.6666, 0.6663, 0.5282], ["Si", 0.8324, 0.9994, 0.528], ["Si", 0.6679, 0.1672, 0.5295], ["Si", 0.8326, 0.4993, 0.5277], ["Si", 0.0002, 0.8332, 0.5283], ["Si", 0.9988, 0.333, 0.5292], ["C", 0.1667, 0.5, 0.5151], ["C", 0.3333, 0.8333, 0.5151], ["C", 0.1667, 1.0, 0.5151], ["C", 0.3333, 0.3333, 0.5151], ["C", 0.5, 0.6667, 0.5151], ["C", 0.5, 0.1667, 0.5151], ["C", 0.6667, 0.5, 0.5151], ["C", 0.8333, 0.8333, 0.5151], ["C", 0.6667, 1.0, 0.5151], ["C", 0.8333, 0.3333, 0.5151], ["C", 0.0, 0.6667, 0.5151], ["C", 0.0, 0.1667, 0.5151], ["Si", 0.1667, 0.5, 0.4749], ["Si", 0.3333, 0.8333, 0.4749], ["Si", 0.1667, 1.0, 0.4749], ["Si", 0.3333, 0.3333, 0.4749], ["Si", 0.5, 0.6667, 0.4749], ["Si", 0.5, 0.1667, 0.4749], ["Si", 0.6667, 0.5, 0.4749], ["Si", 0.8333, 0.8333, 0.4749], ["Si", 0.6667, 1.0, 0.4749], ["Si", 0.8333, 0.3333, 0.4749], ["Si", 0.0, 0.6667, 0.4749], ["Si", 0.0, 0.1667, 0.4749], ["C", 0.1667, 0.6667, 0.4615], ["C", 0.3333, 0.0, 0.4615], ["C", 0.1667, 0.1667, 0.4615], ["C", 0.3333, 0.5, 0.4615], ["C", 0.5, 0.8333, 0.4615], ["C", 0.5, 0.3333, 0.4615], ["C", 0.6667, 0.6667, 0.4615], ["C", 0.8333, 0.0, 0.4615], ["C", 0.6667, 0.1667, 0.4615], ["C", 0.8333, 0.5, 0.4615], ["C", 0.0, 0.8333, 0.4615], ["C", 0.0, 0.3333, 0.4615], ["Si", 0.1667, 0.6667, 0.4214], ["Si", 0.3333, 0.0, 0.4214], ["Si", 0.1667, 0.1667, 0.4214], ["Si", 0.3333, 0.5, 0.4214], ["Si", 0.5, 0.8333, 0.4214], ["Si", 0.5, 0.3333, 0.4214], ["Si", 0.6667, 0.6667, 0.4214], ["Si", 0.8333, 0.0, 0.4214], ["Si", 0.6667, 0.1667, 0.4214], ["Si", 0.8333, 0.5, 0.4214], ["Si", 0.0, 0.8333, 0.4214], ["Si", 0.0, 0.3333, 0.4214], ["C", 1.0, 0.5, 0.4082], ["C", 0.1667, 0.8333, 0.4082], ["C", 0.0, 0.0, 0.4082], ["C", 0.1667, 0.3333, 0.4082], ["C", 0.3333, 0.6667, 0.4082], ["C", 0.3333, 0.1667, 0.4082], ["C", 0.5, 0.5, 0.4082], ["C", 0.6667, 0.8333, 0.4082], ["C", 0.5, 1.0, 0.4082], ["C", 0.6667, 0.3333, 0.4082], ["C", 0.8333, 0.6667, 0.4082], ["C", 0.8333, 0.1667, 0.4082], ["Si", 1.0, 0.5, 0.368], ["Si", 0.1667, 0.8333, 0.368], ["Si", 0.0, 0.0, 0.368], ["Si", 0.1667, 0.3333, 0.368], ["Si", 0.3333, 0.6667, 0.368], ["Si", 0.3333, 0.1667, 0.368], ["Si", 0.5, 0.5, 0.368], ["Si", 0.6667, 0.8333, 0.368], ["Si", 0.5, 1.0, 0.368], ["Si", 0.6667, 0.3333, 0.368], ["Si", 0.8333, 0.6667, 0.368], ["Si", 0.8333, 0.1667, 0.368], ["C", 0.1667, 0.6667, 0.3546], ["C", 0.3333, 0.0, 0.3546], ["C", 0.1667, 0.1667, 0.3546], ["C", 0.3333, 0.5, 0.3546], ["C", 0.5, 0.8333, 0.3546], ["C", 0.5, 0.3333, 0.3546], ["C", 0.6667, 0.6667, 0.3546], ["C", 0.8333, 0.0, 0.3546], ["C", 0.6667, 0.1667, 0.3546], ["C", 0.8333, 0.5, 0.3546], ["C", 0.0, 0.8333, 0.3546], ["C", 0.0, 0.3333, 0.3546], ["H", 0.1667, 0.6667, 0.3319], ["H", 0.3333, 0.0, 0.3319], ["H", 0.1667, 0.1667, 0.3319], ["H", 0.3333, 0.5, 0.3319], ["H", 0.5, 0.8333, 0.3319], ["H", 0.5, 0.3333, 0.3319], ["H", 0.6667, 0.6667, 0.3319], ["H", 0.8333, 0.0, 0.3319], ["H", 0.6667, 0.1667, 0.3319], ["H", 0.8333, 0.5, 0.3319], ["H", 0.0, 0.8333, 0.3319], ["H", 0.0, 0.3333, 0.3319], ["Si", 0.0043, 0.508, 0.9985], ["Si", 0.165, 0.8292, 0.0005], ["Si", 0.9999, 0.996, 0.0005], ["Si", 0.1691, 0.3365, 0.9985], ["Si", 0.334, 0.6677, 0.0004], ["Si", 0.3378, 0.1712, 0.9995], ["Si", 0.4992, 0.5054, 0.001], ["Si", 0.6694, 0.8401, 0.0012], ["Si", 0.4966, 0.9986, 0.9999], ["Si", 0.6628, 0.3336, 0.0003], ["Si", 0.8354, 0.6737, 0.0], ["Si", 0.8328, 0.1639, 0.9999], ["C", 0.1684, 0.6673, 0.0143], ["C", 0.3318, 0.0009, 0.0124], ["C", 0.1673, 0.1669, 0.0115], ["C", 0.3332, 0.5012, 0.0146], ["C", 0.5004, 0.8357, 0.0135], ["C", 0.5002, 0.3377, 0.014], ["C", 0.6677, 0.6709, 0.013], ["C", 0.8371, 0.0024, 0.0145], ["C", 0.6656, 0.167, 0.0125], ["C", 0.8328, 0.5022, 0.0114], ["C", 0.002, 0.8331, 0.0144], ["C", 0.9991, 0.3354, 0.011], ["Si", 0.1669, 0.6663, 0.0536], ["Si", 0.3326, 0.9999, 0.0531], ["Si", 0.1669, 0.1668, 0.0527], ["Si", 0.333, 0.5, 0.0537], ["Si", 0.4997, 0.8336, 0.0535], ["Si", 0.4996, 0.3342, 0.0536], ["Si", 0.6667, 0.6674, 0.0534], ["Si", 0.8342, 0.0005, 0.0539], ["Si", 0.6663, 0.1664, 0.0531], ["Si", 0.8334, 0.5005, 0.0527], ["Si", 0.0004, 0.833, 0.0538], ["Si", 1.0, 0.334, 0.0524], ["C", 0.1667, 0.5, 0.0667], ["C", 0.3333, 0.8333, 0.0667], ["C", 0.1667, 1.0, 0.0667], ["C", 0.3333, 0.3333, 0.0667], ["C", 0.5, 0.6667, 0.0667], ["C", 0.5, 0.1667, 0.0667], ["C", 0.6667, 0.5, 0.0667], ["C", 0.8333, 0.8333, 0.0667], ["C", 0.6667, 1.0, 0.0667], ["C", 0.8333, 0.3333, 0.0667], ["C", 0.0, 0.6667, 0.0667], ["C", 0.0, 0.1667, 0.0667], ["Si", 0.1667, 0.5, 0.1069], ["Si", 0.3333, 0.8333, 0.1069], ["Si", 0.1667, 1.0, 0.1069], ["Si", 0.3333, 0.3333, 0.1069], ["Si", 0.5, 0.6667, 0.1069], ["Si", 0.5, 0.1667, 0.1069], ["Si", 0.6667, 0.5, 0.1069], ["Si", 0.8333, 0.8333, 0.1069], ["Si", 0.6667, 1.0, 0.1069], ["Si", 0.8333, 0.3333, 0.1069], ["Si", 0.0, 0.6667, 0.1069], ["Si", 0.0, 0.1667, 0.1069], ["C", 0.1667, 0.6667, 0.1203], ["C", 0.3333, 0.0, 0.1203], ["C", 0.1667, 0.1667, 0.1203], ["C", 0.3333, 0.5, 0.1203], ["C", 0.5, 0.8333, 0.1203], ["C", 0.5, 0.3333, 0.1203], ["C", 0.6667, 0.6667, 0.1203], ["C", 0.8333, 0.0, 0.1203], ["C", 0.6667, 0.1667, 0.1203], ["C", 0.8333, 0.5, 0.1203], ["C", 0.0, 0.8333, 0.1203], ["C", 0.0, 0.3333, 0.1203], ["Si", 0.1667, 0.6667, 0.1604], ["Si", 0.3333, 0.0, 0.1604], ["Si", 0.1667, 0.1667, 0.1604], ["Si", 0.3333, 0.5, 0.1604], ["Si", 0.5, 0.8333, 0.1604], ["Si", 0.5, 0.3333, 0.1604], ["Si", 0.6667, 0.6667, 0.1604], ["Si", 0.8333, 0.0, 0.1604], ["Si", 0.6667, 0.1667, 0.1604], ["Si", 0.8333, 0.5, 0.1604], ["Si", 0.0, 0.8333, 0.1604], ["Si", 0.0, 0.3333, 0.1604], ["C", 1.0, 0.5, 0.1736], ["C", 0.1667, 0.8333, 0.1736], ["C", 0.0, 0.0, 0.1736], ["C", 0.1667, 0.3333, 0.1736], ["C", 0.3333, 0.6667, 0.1736], ["C", 0.3333, 0.1667, 0.1736], ["C", 0.5, 0.5, 0.1736], ["C", 0.6667, 0.8333, 0.1736], ["C", 0.5, 1.0, 0.1736], ["C", 0.6667, 0.3333, 0.1736], ["C", 0.8333, 0.6667, 0.1736], ["C", 0.8333, 0.1667, 0.1736], ["Si", 1.0, 0.5, 0.2138], ["Si", 0.1667, 0.8333, 0.2138], ["Si", 0.0, 0.0, 0.2138], ["Si", 0.1667, 0.3333, 0.2138], ["Si", 0.3333, 0.6667, 0.2138], ["Si", 0.3333, 0.1667, 0.2138], ["Si", 0.5, 0.5, 0.2138], ["Si", 0.6667, 0.8333, 0.2138], ["Si", 0.5, 1.0, 0.2138], ["Si", 0.6667, 0.3333, 0.2138], ["Si", 0.8333, 0.6667, 0.2138], ["Si", 0.8333, 0.1667, 0.2138], ["C", 0.1667, 0.6667, 0.2272], ["C", 0.3333, 0.0, 0.2272], ["C", 0.1667, 0.1667, 0.2272], ["C", 0.3333, 0.5, 0.2272], ["C", 0.5, 0.8333, 0.2272], ["C", 0.5, 0.3333, 0.2272], ["C", 0.6667, 0.6667, 0.2272], ["C", 0.8333, 0.0, 0.2272], ["C", 0.6667, 0.1667, 0.2272], ["C", 0.8333, 0.5, 0.2272], ["C", 0.0, 0.8333, 0.2272], ["C", 0.0, 0.3333, 0.2272], ["H", 0.1667, 0.6667, 0.2499], ["H", 0.3333, 0.0, 0.2499], ["H", 0.1667, 0.1667, 0.2499], ["H", 0.3333, 0.5, 0.2499], ["H", 0.5, 0.8333, 0.2499], ["H", 0.5, 0.3333, 0.2499], ["H", 0.6667, 0.6667, 0.2499], ["H", 0.8333, 0.0, 0.2499], ["H", 0.6667, 0.1667, 0.2499], ["H", 0.8333, 0.5, 0.2499], ["H", 0.0, 0.8333, 0.2499], ["H", 0.0, 0.3333, 0.2499], ["O", 0.4635, 0.3578, 0.6613], ["B", 0.8246, 0.8274, 0.6625], ["Be", 0.5668, 0.5284, 0.937], ["B", 0.1864, 0.8505, 0.7647], ["O", 0.5237, 0.0104, 0.711], ["O", 0.8475, 0.5815, 0.878], ["O", 0.4829, 0.1675, 0.8915], ["O", 0.5129, 0.364, 0.9281], ["B", 0.1094, 0.1499, 0.7074], ["B", 0.4853, 0.0801, 0.6898], ["O", 0.9397, 0.4861, 0.617], ["O", 0.7749, 0.8052, 0.8794], ["O", 0.6403, 0.9916, 0.9296], ["O", 0.4582, 0.5364, 0.7034], ["Be", 0.3276, 0.5094, 0.9602], ["B", 0.9072, 0.0402, 0.6299], ["O", 0.8868, 0.33, 0.8211], ["O", 0.6775, 0.7412, 0.6597], ["O", 0.3347, 0.6537, 0.9661], ["Be", 0.7142, 0.0474, 0.767], ["O", 0.8121, 0.5209, 0.6566], ["O", 0.6331, 0.326, 0.9656], ["Be", 0.876, 0.4531, 0.8331], ["O", 0.7639, 0.6423, 0.743], ["Be", 0.5392, 0.3995, 0.6323], ["O", 0.5424, 0.446, 0.7975], ["B", 0.9751, 0.6585, 0.8633], ["O", 0.4259, 0.6217, 0.8201], ["O", 0.6822, 0.8691, 0.9664], ["B", 0.7185, 0.4917, 0.8641], ["O", 0.5115, 0.9779, 0.8075], ["O", 0.5559, 0.7644, 0.8593], ["B", 0.1242, 0.7124, 0.7002], ["O", 0.7801, 0.1273, 0.7003], ["Be", 0.0628, 0.198, 0.7603], ["O", 0.3329, 0.1524, 0.6144], ["B", 0.1724, 0.9309, 0.8575], ["O", 0.8121, 0.1318, 0.9652], ["O", 0.8815, 0.8472, 0.9237], ["O", 0.3959, 0.6456, 0.742], ["O", 0.8765, 0.9744, 0.6563], ["Be", 0.4316, 0.9902, 0.7396], ["O", 0.0095, 0.3056, 0.7729], ["O", 0.4854, 0.5164, 0.9658], ["Be", 0.6277, 0.2452, 0.757], ["O", 0.4178, 0.1493, 0.6982], ["B", 0.5108, 0.9729, 0.9377], ["Be", 0.9334, 0.0443, 0.8041], ["O", 0.9439, 0.9049, 0.8126], ["O", 0.6717, 0.966, 0.7402], ["O", 0.8408, 0.7034, 0.9654], ["B", 0.8377, 0.7676, 0.8145], ["O", 0.9351, 0.3725, 0.7302], ["O", 0.0179, 0.5753, 0.8467], ["O", 0.8551, 0.1272, 0.619], ["O", 0.236, 0.9496, 0.7867], ["B", 0.8939, 0.6352, 0.6731], ["Be", 0.8875, 0.6988, 0.764], ["B", 0.6819, 0.7617, 0.8576], ["O", 0.6708, 0.381, 0.6168], ["O", 0.0479, 0.7709, 0.7581], ["O", 0.3173, 0.6208, 0.6179], ["O", 0.2343, 0.0535, 0.6575], ["B", 0.4578, 0.4616, 0.7794], ["Be", 0.4288, 0.4666, 0.6752], ["O", 0.0713, 0.0995, 0.7822], ["Be", 0.3659, 0.2022, 0.6723], ["B", 0.1024, 0.675, 0.9504], ["B", 0.3947, 0.032, 0.895], ["B", 0.6472, 0.0147, 0.8144], ["B", 0.6239, 0.8119, 0.643], ["O", 0.3057, 0.6876, 0.8547], ["O", 0.2613, 0.9344, 0.8824], ["O", 0.1281, 0.6878, 0.9222], ["B", 0.165, 0.3648, 0.6772], ["O", 0.5889, 0.4384, 0.8749], ["O", 0.4035, 0.9408, 0.9167], ["O", 0.4935, 0.4913, 0.6151], ["O", 0.9792, 0.6114, 0.6929], ["O", 0.9973, 0.0107, 0.6142], ["O", 0.173, 0.6299, 0.714], ["B", 0.8528, 0.1932, 0.8309], ["O", 0.1909, 0.257, 0.6861], ["O", 0.3715, 0.193, 0.9647], ["O", 0.911, 0.7736, 0.6722], ["O", 0.2078, 0.0273, 0.8379], ["O", 0.0407, 0.1929, 0.727], ["O", 0.7193, 0.7138, 0.8326], ["B", 0.5218, 0.9743, 0.6443], ["B", 0.4482, 0.5683, 0.7301], ["B", 0.5023, 0.289, 0.953], ["O", 0.2777, 0.472, 0.6598], ["O", 0.5053, 0.5001, 0.7507], ["O", 0.1691, 0.4792, 0.8168], ["B", 0.2454, 0.0267, 0.6297], ["O", 0.9845, 0.9668, 0.9661], ["O", 0.3208, 0.4383, 0.7855], ["Be", 0.1188, 0.9981, 0.7999], ["O", 0.1955, 0.3615, 0.9649], ["Be", 0.5231, 0.3225, 0.8969], ["O", 0.8385, 0.6465, 0.6144], ["O", 0.1538, 0.8046, 0.9659], ["B", 0.9035, 0.3089, 0.7561], ["O", 0.7376, 0.4606, 0.8355], ["O", 0.7166, 0.0929, 0.8389], ["O", 0.1824, 0.89, 0.6175], ["O", 0.4955, 0.9828, 0.6165], ["O", 0.6373, 0.6529, 0.9178], ["O", 0.181, 0.358, 0.6162], ["O", 0.4857, 0.1047, 0.7623], ["O", 0.6609, 0.8286, 0.6151], ["O", 0.3001, 0.8411, 0.7499], ["Be", 0.6853, 0.529, 0.8118], ["Be", 0.0292, 0.3319, 0.8068], ["Be", 0.9342, 0.2422, 0.7088], ["O", 0.761, 0.2208, 0.7642], ["B", 0.7195, 0.9995, 0.9538], ["O", 0.5511, 0.872, 0.6553], ["B", 0.2638, 0.4863, 0.63], ["O", 0.9696, 0.1772, 0.8251], ["O", 0.482, 0.9888, 0.9649], ["O", 0.0467, 0.3698, 0.6857], ["B", 0.7591, 0.7624, 0.9076], ["Be", 0.1661, 0.5847, 0.8406], ["O", 0.5122, 0.071, 0.6617], ["O", 0.0204, 0.5426, 0.9641], ["Be", 0.2971, 0.7028, 0.7357], ["O", 0.0424, 0.8015, 0.8611], ["B", 0.3064, 0.5135, 0.8076], ["B", 0.6533, 0.5089, 0.7453], ["Be", 0.1583, 0.9596, 0.6851], ["B", 0.8252, 0.5154, 0.6266], ["Be", 0.2392, 0.8184, 0.9079], ["B", 0.9013, 0.8376, 0.9519], ["O", 0.1998, 0.8471, 0.6926], ["O", 0.7435, 0.9978, 0.7957], ["O", 0.8288, 0.6602, 0.7967], ["O", 0.6523, 0.3853, 0.746], ["B", 0.4269, 0.6931, 0.845], ["Be", 0.4132, 0.0153, 0.7899], ["B", 0.6709, 0.0343, 0.7162], ["Be", 0.0279, 0.4836, 0.7064], ["O", 0.1052, 0.0257, 0.7074]]}, "definitions": "The barrier for holes is the channel's valence edge less the insulator's, and that for electrons is the insulator's conduction edge less the channel's. By our own rule, the glass's valence edge passes over one filled level for every 20 anions, which in oxides usually puts it 0.2 to 0.7 eV under the highest, and with nitrogen can put it further. Its conduction edge passes over up to as many empty levels that are spread over fewer than ten atoms.", "run_times": ["r²SCAN and HSE06 on the channel's crystal (8 atoms): 8 s on 16 vCPUs (Intel Xeon).", "melt, quench and vibrations of the glass with PET-MAD, 6 runs (138 atoms): 2,445 to 4,229 s each on 4 vCPUs (AMD EPYC).", "r²SCAN relaxation of the glass in the DFT code, 6 runs (138 atoms): 174 to 626 s each on 16 vCPUs (Intel Xeon).", "levels of the glass in the DFT code, once with HSE06 and twice with dielectric-dependent PBE0, 6 runs (138 atoms): 273 to 420 s each on 16 vCPUs (Intel Xeon).", "melt and quench of the insulator on the channel with PET-MAD, 10 runs (311 atoms): 763 to 2,041 s each on 16 vCPUs (AMD EPYC, Intel Xeon).", "r²SCAN relaxation of the stack in the DFT code, 10 runs (407 atoms): 198 to 306 s each on 16 vCPUs (Intel Xeon)."]}